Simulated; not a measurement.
{"material": "amorphous SiO₂/largely crystalline HfO₂ with an oxide layer of 75% Li and 25% Sr", "family": "dipole layers between amorphous silica and largely crystalline hafnia", "design": {"dopant": "Sr", "codopant": "Li", "share": 75}, "added_cations_1e14_per_cm2": {"Li": 5.44, "Sr": 1.81}, "method": "Learned potentials made this structure. NEP89 quenched the two films, and PET-MAD relaxed them, and then, with every mass set to 25 u, melted the middle of the stack at 5000 K, held it at 3200 K for 4.5 ps, cooled it to 1400 K in 9 ps and then to 100 K, and relaxed it. r²SCAN at 500 eV (PAW, Γ point, dipole correction) then relaxed it for up to 12 steps, towards 0.12 eV/Å. Atoms tagged 0 stayed where the potentials put them, and those tagged 2 moved as one body. The undoped stacks' and crystalline oxides' values were calculated beforehand in the DFT code, with the same PAW files. A threshold shift is the vacuum step of a blank, which is the same stack with a layer of HfO₂, less this stack's.", "check_against_measurements": "This method missed its check: for six elements, differences between mean shifts were 0.32 V off, where 0.25 was allowed and predicting no change gives 0.44. That supports a large change's direction, and not its size. The other quantities are unchecked. No measured shift was compared for Li. Measured with Sr alone, in other stacks: the most negative of five caps of unknown dose (Kirsch et al., Applied Physics Letters, 2008), whose shifts were 0.25 to 0.6 V in size (Sivasubramani et al., VLSI Symposium 2007).", "limits": "There is no silicon channel, gate metal or fixed charge, and the layer was put at the interface by hand. The potentials have no explicit long-range electrostatics. PET-MAD's energies favour large dipoles more than r²SCAN's do, so it probably exaggerates differences between layers. The slab's free faces can set its gap. The melt's height is fixed by an assumed volume for each oxide, which the added thickness mostly repeats.", "note": "This is one small glass. Its step scatters from glass to glass by 0.6 to 1.2 V, depending on the layer, so only the mean of many is a prediction. A state's shares are as the DFT code divides it among the atoms, and another division would give other shares.", "zero_of_the_shifts": "The blank only adds HfO₂ to HfO₂, which should shift nothing, yet its vacuum step lies 0.26 ± 0.05 V from that of the stack with no layer, for an unknown cause. So the zero of these shifts is unsure by about that much, and those from the blank were mostly more negative than the measured ones.", "threshold_shift_of_all_cells_V": {"mean": -1.035, "standard_error": 0.076, "cells": 128, "mean_from_the_stack_with_no_layer": -0.77}, "r2SCAN": {"vacuum_step_hafnia_less_silica_eV": -1.319, "slab_gap_eV": 4.418, "highest_filled_state_shares": {"O": 0.95, "Si": 0.04, "Hf": 0.0, "Li": 0.0, "Sr": 0.0}, "lowest_empty_state_shares": {"O": 0.4, "Si": 0.0, "Hf": 0.6, "Li": 0.0, "Sr": 0.0}, "threshold_shift_V": -0.586, "largest_force_left_eV_per_angstrom": 0.111, "dopants": {"Li": {"effective_coordination_number": 2.71, "oxygen_bond_angstrom": 1.935, "share_of_its_oxygens_on_Si": 0.81, "share_of_its_oxygens_on_Hf": 0.25}, "Sr": {"effective_coordination_number": 5.32, "oxygen_bond_angstrom": 2.541, "share_of_its_oxygens_on_Si": 0.42, "share_of_its_oxygens_on_Hf": 0.75}}, "Si_O_Si_bridges": 43, "oxygens_on_one_Si": 12, "O_O_bonds": 0}, "structure_from_the_learned_potentials": {"cell_angstrom": [10.5, 10.5, 28.0], "elements": "O O O O O Si O Si O O O O Si O Si O Si O Si O O O O Si O Si Si Si O Si O O O Si O Si Si O Si Si O O Si O O Si O Si O O O O O O O Si Si O O O O Si O O O O O O Si O O Si O Hf O O O O Hf Hf O O Hf O O Hf O O Hf O Hf O O O O O Hf O Hf O O O O O O O Hf O O O Hf Hf Hf O O Hf O Hf Hf O O O Hf Hf Hf O O O O O O Hf Hf Hf O O Hf O O O O O O Hf O Li Li Sr O Sr Li Li O O Li O Li", "tags": "0001011101010110011000000001011011100000001011011100110001011111101111011222212112112211212122221211222212212112211212122211112221121112111112121111111111111", "positions_angstrom": [[1.98, 3.914, 7.981], [7.871, 2.614, 8.099], [5.545, 5.747, 6.603], [3.255, 8.443, 13.416], [4.013, 0.08, 6.022], [0.494, 0.536, 11.566], [4.932, 6.538, 9.698], [8.496, 7.576, 15.926], [9.98, 6.447, 5.221], [9.84, 7.553, 16.916], [4.756, 4.007, 8.37], [6.188, 1.565, 9.863], [0.583, 4.335, 8.71], [5.908, 9.158, 10.489], [2.719, 7.024, 12.94], [0.914, 9.46, 8.96], [7.845, 2.907, 6.484], [9.799, 0.533, 10.394], [2.69, 10.056, 9.623], [8.814, 4.104, 5.962], [8.344, 1.584, 5.648], [6.611, 7.559, 8.28], [1.002, 4.284, 5.567], [5.262, 9.753, 6.639], [1.362, 9.98, 6.446], [8.335, 0.04, 6.17], [10.143, 5.045, 6.061], [0.155, 2.36, 15.378], [5.351, 8.254, 6.015], [1.299, 4.622, 13.5], [0.064, 10.421, 12.977], [2.798, 0.661, 8.274], [4.013, 6.107, 12.601], [5.522, 0.28, 10.779], [5.354, 3.901, 13.318], [9.176, 7.733, 5.859], [5.084, 4.227, 6.801], [10.095, 8.07, 7.156], [2.203, 3.553, 6.393], [0.196, 9.522, 7.512], [6.27, 3.27, 6.233], [4.989, 9.603, 8.226], [4.128, 4.478, 12.489], [9.394, 0.018, 7.426], [5.912, 0.527, 12.307], [5.141, 4.936, 9.712], [2.123, 1.965, 6.088], [0.374, 6.088, 11.21], [3.962, 0.51, 10.376], [6.671, 4.342, 9.859], [6.756, 10.362, 6.51], [8.835, 9.25, 5.242], [1.62, 7.075, 11.716], [1.888, 6.068, 14.107], [10.26, 2.956, 8.883], [2.582, 0.539, 6.675], [6.294, 7.138, 6.732], [3.416, 8.567, 9.637], [7.734, 7.048, 6.052], [0.132, 5.059, 12.465], [8.432, 2.753, 10.681], [7.221, 2.806, 9.599], [9.286, 1.498, 15.201], [9.743, 7.032, 10.646], [1.774, 10.23, 11.038], [10.331, 5.324, 7.664], [4.25, 4.193, 10.86], [0.951, 5.084, 10.061], [9.875, 2.172, 10.275], [2.627, 3.891, 12.923], [3.7, 4.014, 5.984], [5.096, 8.27, 9.298], [1.326, 1.231, 15.289], [1.703, 7.393, 21.251], [5.201, 0.71, 22.779], [10.453, 1.023, 20.953], [5.2, 3.517, 22.717], [1.565, 4.812, 18.44], [8.704, 2.143, 21.246], [5.189, 0.975, 17.085], [3.269, 10.324, 17.037], [1.701, 0.71, 22.774], [3.373, 3.74, 18.529], [4.965, 0.106, 15.236], [5.204, 8.77, 22.725], [5.204, 7.394, 21.256], [3.435, 7.846, 17.072], [0.094, 2.63, 17.01], [3.454, 10.058, 22.351], [1.596, 10.156, 18.906], [10.455, 10.06, 22.349], [8.71, 10.165, 18.853], [3.452, 1.024, 20.959], [8.703, 5.957, 22.776], [5.198, 5.956, 22.779], [6.957, 8.802, 20.774], [1.728, 1.06, 17.474], [10.453, 6.276, 20.957], [8.594, 1.062, 17.33], [7.233, 7.775, 17.048], [1.701, 5.956, 22.772], [3.452, 6.277, 20.956], [1.699, 3.517, 22.712], [6.952, 6.278, 20.964], [5.161, 10.21, 18.689], [3.446, 3.546, 20.762], [10.45, 4.806, 22.341], [5.198, 2.722, 19.065], [10.452, 8.797, 20.771], [7.026, 10.389, 17.004], [10.471, 3.754, 18.747], [3.449, 4.807, 22.343], [5.202, 2.142, 21.25], [8.742, 2.272, 19.027], [3.892, 5.189, 17.282], [6.954, 10.06, 22.355], [3.435, 2.304, 17.13], [1.702, 2.142, 21.243], [6.995, 9.062, 18.656], [1.706, 8.768, 22.72], [8.702, 3.518, 22.715], [10.448, 3.548, 20.758], [0.027, 9.976, 14.924], [5.221, 6.689, 17.111], [10.349, 8.831, 18.629], [1.606, 7.681, 19.063], [6.951, 3.551, 20.764], [6.953, 1.028, 20.965], [8.704, 8.769, 22.728], [6.467, 5.275, 17.767], [5.244, 7.643, 18.988], [6.951, 4.807, 22.348], [7.061, 3.646, 18.602], [3.304, 9.007, 18.703], [8.666, 7.705, 19.236], [8.708, 0.711, 22.776], [3.618, 9.023, 15.336], [1.701, 2.331, 19.103], [6.912, 2.363, 17.04], [10.39, 10.391, 17.04], [0.542, 3.752, 14.656], [3.462, 8.8, 20.769], [8.867, 4.767, 18.515], [8.704, 7.396, 21.256], [5.138, 7.661, 15.292], [8.343, 7.216, 9.392], [0.567, 8.491, 10.486], [6.514, 9.184, 13.75], [0.555, 2.21, 11.454], [1.556, 6.415, 16.655], [8.124, 6.326, 18.129], [6.86, 5.107, 14.226], [8.054, 6.346, 15.031], [1.531, 8.84, 15.351], [3.95, 2.134, 9.332], [8.748, 8.936, 14.995], [5.526, 2.019, 13.318]]}, "structure_after_r2SCAN": {"cell_angstrom": [10.5, 10.5, 28.0], "elements": "O O O O O Si O Si O O O O Si O Si O Si O Si O O O O Si O Si Si Si O Si O O O Si O Si Si O Si Si O O Si O O Si O Si O O O O O O O Si Si O O O O Si O O O O O O Si O O Si O Hf O O O O Hf Hf O O Hf O O Hf O O Hf O Hf O O O O O Hf O Hf O O O O O O O Hf O O O Hf Hf Hf O O Hf O Hf Hf O O O Hf Hf Hf O O O O O O Hf Hf Hf O O Hf O O O O O O Hf O Li Li Sr O Sr Li Li O O Li O Li", "tags": "0001011101010110011000000001011011100000001011011100110001011111101111011222212112112211212122221211222212212112211212122211112221121112111112121111111111111", "positions_angstrom": [[1.98, 3.914, 7.981], [7.871, 2.614, 8.099], [5.545, 5.747, 6.603], [2.953, 8.583, 13.28], [4.013, 0.08, 6.022], [0.394, 0.56, 11.523], [4.906, 6.564, 9.688], [8.018, 7.786, 15.797], [9.98, 6.447, 5.221], [9.366, 7.782, 16.77], [4.756, 4.007, 8.37], [6.112, 1.596, 9.806], [0.583, 4.335, 8.71], [5.837, 9.189, 10.523], [2.491, 7.127, 12.846], [0.914, 9.46, 8.96], [7.845, 2.907, 6.484], [9.75, 0.556, 10.302], [2.623, 10.062, 9.626], [8.814, 4.104, 5.962], [8.344, 1.584, 5.648], [6.611, 7.559, 8.28], [1.002, 4.284, 5.567], [5.262, 9.753, 6.639], [1.362, 9.98, 6.446], [8.335, 0.04, 6.17], [10.143, 5.045, 6.061], [-0.285, 2.53, 15.222], [5.351, 8.254, 6.015], [1.062, 4.735, 13.411], [-0.172, 10.424, 12.866], [2.798, 0.661, 8.274], [3.802, 6.216, 12.539], [5.458, 0.335, 10.754], [5.103, 4.001, 13.341], [9.176, 7.733, 5.859], [5.084, 4.227, 6.801], [10.095, 8.07, 7.156], [2.203, 3.553, 6.393], [0.196, 9.522, 7.512], [6.27, 3.27, 6.233], [4.989, 9.603, 8.226], [3.917, 4.58, 12.457], [9.394, 0.018, 7.426], [5.831, 0.63, 12.272], [5.094, 4.957, 9.712], [2.123, 1.965, 6.088], [0.222, 6.143, 11.097], [3.895, 0.527, 10.374], [6.618, 4.355, 9.876], [6.756, 10.362, 6.51], [8.835, 9.25, 5.242], [1.429, 7.164, 11.602], [1.641, 6.192, 14.0], [10.26, 2.956, 8.883], [2.582, 0.539, 6.675], [6.294, 7.138, 6.732], [3.377, 8.584, 9.632], [7.734, 7.048, 6.052], [-0.091, 5.154, 12.358], [8.37, 2.765, 10.665], [7.17, 2.824, 9.577], [8.832, 1.708, 15.011], [9.603, 7.071, 10.5], [1.704, 10.284, 11.034], [10.331, 5.324, 7.664], [4.153, 4.262, 10.849], [0.914, 5.113, 10.047], [9.809, 2.193, 10.252], [2.403, 4.013, 12.852], [3.7, 4.014, 5.984], [5.045, 8.294, 9.314], [0.862, 1.377, 15.159], [1.186, 7.64, 21.101], [4.683, 0.957, 22.628], [9.935, 1.27, 20.802], [4.682, 3.764, 22.566], [1.053, 5.015, 18.272], [8.186, 2.39, 21.096], [4.7, 1.183, 16.908], [2.782, 10.54, 16.884], [1.183, 0.957, 22.624], [2.865, 3.945, 18.377], [4.511, 0.288, 15.083], [4.687, 9.017, 22.574], [4.687, 7.641, 21.105], [2.949, 8.06, 16.94], [-0.395, 2.819, 16.85], [2.936, 10.306, 22.2], [1.107, 10.382, 18.767], [9.937, 10.308, 22.198], [8.218, 10.396, 18.697], [2.935, 1.272, 20.808], [8.186, 6.205, 22.626], [4.681, 6.204, 22.628], [6.44, 9.049, 20.623], [1.243, 1.271, 17.333], [9.935, 6.524, 20.806], [8.109, 1.28, 17.169], [6.754, 7.992, 16.904], [1.184, 6.204, 22.622], [2.935, 6.524, 20.806], [1.182, 3.764, 22.561], [6.435, 6.525, 20.813], [4.66, 10.437, 18.527], [2.929, 3.794, 20.611], [9.933, 5.053, 22.19], [4.692, 2.948, 18.924], [9.935, 9.044, 20.62], [6.538, 10.612, 16.866], [9.964, 3.964, 18.582], [2.931, 5.054, 22.192], [4.684, 2.39, 21.099], [8.234, 2.49, 18.869], [3.387, 5.401, 17.143], [6.437, 10.307, 22.204], [2.936, 2.518, 16.985], [1.184, 2.389, 21.092], [6.503, 9.293, 18.504], [1.189, 9.015, 22.57], [8.184, 3.766, 22.565], [9.93, 3.795, 20.608], [-0.419, 10.107, 14.806], [4.715, 6.891, 16.994], [9.852, 9.048, 18.48], [1.099, 7.904, 18.913], [6.433, 3.798, 20.613], [6.436, 1.275, 20.814], [8.187, 9.016, 22.578], [5.959, 5.501, 17.681], [4.74, 7.872, 18.855], [6.434, 5.055, 22.197], [6.557, 3.85, 18.449], [2.816, 9.236, 18.551], [8.158, 7.935, 19.085], [8.19, 0.958, 22.625], [3.174, 9.22, 15.202], [1.194, 2.554, 18.958], [6.415, 2.586, 16.873], [9.904, 10.584, 16.898], [0.246, 3.91, 14.557], [2.944, 9.048, 20.618], [8.367, 4.975, 18.33], [8.187, 7.643, 21.106], [4.668, 7.836, 15.187], [8.228, 7.274, 9.308], [0.407, 8.546, 10.475], [6.079, 9.115, 13.54], [0.446, 2.229, 11.464], [1.081, 6.624, 16.507], [7.596, 6.536, 18.013], [6.505, 5.186, 14.189], [7.586, 6.554, 14.9], [1.088, 8.983, 15.197], [3.91, 2.117, 9.27], [8.264, 9.132, 14.849], [5.371, 2.097, 13.319]]}, "run_times": ["melt and quench of 2 cells with the learned potential PET-MAD, 64 runs (157 atoms): 3,216 to 5,076 s each on 4 vCPUs (AMD EPYC).", "r²SCAN relaxation, 128 runs (157 atoms): 80 to 782 s each on 16 vCPUs (AMD EPYC, Intel Xeon).", "HSE06 single point, 4 runs (157 atoms): 375 to 654 s each on 16 vCPUs (AMD EPYC)."]}